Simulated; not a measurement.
{"formula": "CrRh6Zn", "space_group": "P4/mmm", "property": "altermagnetism and spin splitting", "method": {"name": "r²SCAN", "program": "dft", "known_error": "Its classing of a given order agreed with a second analysis for all 137 antiferromagnets in our tests, so it is as sure as the calculated order and structure."}, "notes": ["In the calculated order, spins are opposed in all of the Cr–Cr pairs at 3.78 Å and in none at 5.35 Å. The real crystal's pattern can be another.", "The remaining notes are on the crystal's structure and ground state.", "r²SCAN puts the magnetic metals Cr, Fe and Co too low in energy beside many of their compounds, so one that has been made can seem unstable, most of all where that element is among its competing phases.", "r²SCAN can give a metal moments that are too large, or that the real one lacks, and can choose the wrong order."], "structure": {"cell": {"a": 3.783, "c": 7.587}, "sites": [["Cr", "1a", 0, 0, 0], ["Rh", "1c", 0.5, 0.5, 0], ["Rh", "1d", 0.5, 0.5, 0.5], ["Rh", "4i", 0, 0.5, 0.2458], ["Zn", "1b", 0, 0, 0.5]], "relaxed_in": "r²SCAN", "starting_structure": "a calculated one from the Alexandria database"}, "values": {"is_altermagnet": false, "largest_spin_moment_within_a_sphere_μB": 2.52}, "ground_state": {"method": "r²SCAN", "program": "dft", "energy_above_hull_meV_per_atom": 34, "magnetic_order": "antiferromagnetic"}, "notes_on_the_results": {"notes": ["It isn't an altermagnet, since a translation takes one spin's atoms to the other's, which makes the two spins' bands the same at every k-point. None of the orders that were searched is one."]}}